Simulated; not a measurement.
{"formula": "TaOI2", "space_group": "C2/m", "property": "point defect", "of": {"defect": "Cl on O's site"}, "method": {"name": "HSE06 supercell at one k-point, with the atoms held where r²SCAN+rVV10 left them after a search in PBEsol, and corrected for its size", "program": "VASP 6.6.1, with our DFT code for the band gap and the permittivities, and pydefect 0.10.1 for the correction", "known_error": "Twenty donors' levels were 0.13 eV from measured ones on average, but the eight deeper than 0.1 eV were 0.3 off and the worst 1.2."}, "notes": ["Charges from +1 to −1 were calculated, in a supercell of 48 atoms whose images lie 10.9 Å apart. There, at one mean-value k-point, away from Γ, VASP relaxed ten defect structures with PBEsol, and then, with r²SCAN+rVV10, the best at each charge that the defect held. A relaxation stops, often at its first step in the second functional, once it is predicted to gain under 4 meV more in the first or 8 meV in the second, and that gain is counted. One that runs out of steps may have up to 50 meV left. The size correction (after Kumagai and Oba) uses a static permittivity of 6 to 43 by axis.", "Only the nearest neighbours are listed, so longer bonds may be left out.", "The remaining notes are on the crystal's structure and ground state.", "The gap of a halide in r²SCAN+rVV10 is typically 25 to 35% too narrow, by our tests."], "caution": "Some of these results are doubtful; see the notes after them.", "structure": {"cell": {"a": 15.443, "b": 3.864, "c": 7.461, "beta": 105.29}, "sites": [["Ta", "4i", 0.0004, 0, 0.2945], ["O", "4i", 0.5007, 0, 0.2874], ["I", "4i", 0.1263, 0, 0.0679], ["I", "4i", 0.1547, 0, 0.5863]], "relaxed_in": "r²SCAN+rVV10", "starting_structure": "a measured one from the Crystallography Open Database"}, "values": {"host_band_gap_eV": 1.68, "stable_charges": [1, 0], "transition_levels": [{"charges": "+1/0", "above_valence_band_eV": 1.42, "below_conduction_band_eV": 0.26}]}, "ground_state": {"method": "r²SCAN+rVV10", "program": "our DFT code", "energy_above_hull_meV_per_atom": 0, "magnetic_order": "none"}, "notes_on_the_results": {"notes": ["VASP then ran HSE06 on four of the defect's structures and on the perfect cell, with the atoms held. Those are the states that were stable in r²SCAN or might become so, and the hybrid hasn't tested any other charge. The valence-band top is the perfect cell's highest level, moved by r²SCAN's step from its k-point to the true top, and the gap of 1.7 eV is HSE06's by our DFT code. These values leave out spin–orbit coupling, which narrows the ground state's gap by 0.04 eV.", "As the Fermi level rises through the gap, the defect's charge goes from +1 to 0. (+1/0) lies 1.42 eV above the valence-band top and 0.26 eV below the conduction-band bottom. No negative state was found to be stable in the gap (though the crossing (0/−1) lies only 0.07 eV inside the conduction band).", "Counting from the valence-band top, the study from r²SCAN+rVV10's energies, in the same gap, has (+1/0) at 1.35 eV.", "At a charge of +1, it has 2 Ta at 2.34 Å, where O had 2 Ta at 1.93 Å, and lies 0.9 Å off the site. At a charge of 0, with one unpaired electron and 61% of the atoms' spin on three Ta, it has 2 Ta at 2.32 Å, where O had 2 Ta at 1.93 Å, and lies 0.9 Å off the site.", "At a charge of −1 the extra electrons spread widely from each of the search's usual starting structures that settled in PBEsol, whose conduction band lies too low. So three distorted starting structures were relaxed again at a k-point where that band lies 0.42 eV higher. None gave a settled structure with those electrons localised in the gap. A DX centre isn't ruled out."]}, "run_times": {"this_property": ["Our DFT code, r²SCAN single point (8 atoms, 48 k-points): 9 s on 4 vCPUs (Intel Xeon Platinum 8375C).", "Our DFT code, r²SCAN single point (8 atoms, 200 k-points): 3 s on one H100 GPU.", "Our DFT code, r²SCAN single point with band energies, 4 runs (8 atoms): from 5 s (48 k-points, bands at 10 k-points) to 16 s (48 k-points, bands at 109 k-points) on 4 vCPUs, summing to 38 s.", "Our DFT code, HSE06 single point with band energies (8 atoms, 80 k-points, bands at 4 k-points): 2.5 min on 16 vCPUs (AMD EPYC).", "Our DFT code, r²SCAN DFPT Γ-point phonons, permittivity and Born charges with their ground state (8 atoms, 120 k-points, further k-points of its own for the field's response): 5 s on one H100 GPU.", "pydefect, finite-size charge corrections, 15 runs: 2 to 3 s each on 4 vCPUs (Intel Xeon), summing to 31 s.", "Its runs, timed or not, include those on the perfect crystal, and the semilocal search for the defect's structures."]}}